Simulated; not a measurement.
{"formula": "Ba2YPoO6", "space_group": "R-3", "property": "relaxed structure and formation energy", "method": {"name": "r²SCAN", "program": "our DFT code", "known_error": "On oxides and halides in our tests, it missed measured formation enthalpies by 0.07 eV per atom and volumes by 1% on average."}, "notes": ["A learned potential took the relaxation's first steps, and DFT finished it. No distortion of lower symmetry was looked for, except any that an order of spins or orbitals brings, so the crystal may be unstable against one.", "The values with spin–orbit coupling rest on a further run, with no atom moved and the spins started along c. All the others leave it out. In our tests on six compounds, our DFT code and VASP differed by 0.01 eV per atom on average in the coupling's effect on the formation energy.", "The hull is built from a list of measured and predicted phases of these elements, in the same method. Most of those were relaxed by a learned potential and then loosely by DFT, which in a few left the potential's cell as it was.", "In our tests the cohesive energies of 22 transition metals missed by 0.4 eV per atom on average, and a compound carries its elements' errors in proportion.", "Without spin–orbit coupling, which lowers free atoms of Tl, Pb, Bi and Po, the cohesive energy is too high.", "The density takes Po's mass number as 209.", "The states at the Fermi level are averaged over about 0.1 eV.", "Our list of phases has no other structure of this formula, so none was compared.", "Nearly all the compounds of Po from which the hull is built are copies of like elements' compounds, so a missing competing phase is likelier than usual.", "Polonium has no stable isotope, so this crystal is radioactive.", "Without a U, r²SCAN can turn an insulating oxide or halide with moments into a metal.", "r²SCAN can give a metal moments that are too large, or that the real one lacks, and can choose the wrong order."], "caution": "Some of these results are doubtful; see the notes after them.", "structure": {"cell": {"a": 6.149, "c": 14.928}, "sites": [["Ba", "6c", 0, 0, 0.2506], ["Y", "3a", 0, 0, 0], ["Po", "3b", 0, 0, 0.5], ["O", "18f", 0.0074, 0.451, 0.2489]], "relaxed_in": "r²SCAN", "before_relaxation": {"source": "a guess, made by putting other elements into another crystal's structure, with its cell estimated from like compounds, by learned potentials and a fit to DFT's volumes", "space_group": "R-3", "cell": {"a": 6.15, "c": 14.907}, "sites": [["Ba", "6c", 0, 0, 0.2505], ["Y", "3a", 0, 0, 0], ["Po", "3b", 0, 0, 0.5], ["O", "18f", 0.0075, 0.4542, 0.2487]]}}, "values": {"formation_energy_eV_per_atom": -2.601, "energy_above_hull_meV_per_atom": 0, "cohesive_energy_eV_per_atom": 5.34, "band_gap_eV": 0.0, "states_at_fermi_level_per_eV_per_atom": 0.2, "unenhanced_sommerfeld_coefficient_mJ_per_K2_per_mol_of_atoms": 0.46, "density_g_per_cm3": 6.81, "volume_Å3_per_atom": 16.29, "magnetic_order": "ferromagnetic", "kind_of_order_is_decided_in_this_method": false, "net_moment_μB_per_formula_unit": 0.75, "formation_energy_with_spin_orbit_eV_per_atom": -2.528, "band_gap_with_spin_orbit_eV": 0.0, "states_at_fermi_level_with_spin_orbit_per_eV_per_atom": 0.2, "dimensions_of_bonding": 3, "is_polar": false, "nearest_neighbours_Å": {"Po–O": 2.15, "Y–O": 2.23, "Ba–O": 2.75}, "neighbours": {"Ba": "12 O at 2.75 to 3.40 Å [distorted BaO₁₂ cuboctahedron]", "Y": "6 O at 2.23 Å [YO₆ octahedron]", "Po": "6 O at 2.15 Å [PoO₆ octahedron]", "O": "1 Po at 2.15 Å, 1 Y at 2.23 Å and 4 Ba at 2.75 to 3.40 Å"}, "shortest_distances_of_other_pairs_Å": {"Ba–Po": 3.72, "Ba–Y": 3.74}, "lowest_mixture_of_other_formulas": [{"formula": "Ba3PoO6", "space_group": "P2_1/c", "share_of_atoms": 0.429, "formation_energy_eV_per_atom": -2.269, "structure_is_by_analogy": true}, {"formula": "Ba5YPo4O15", "space_group": "P-1", "share_of_atoms": 0.357, "formation_energy_eV_per_atom": -2.234, "structure_is_by_analogy": true}, {"formula": "Y2O3", "space_group": "Ia-3", "share_of_atoms": 0.214, "formation_energy_eV_per_atom": -3.871, "structure_is_from": "the Materials Project"}], "energy_above_that_mixture_meV_per_atom": -1}, "notes_on_the_results": {"notes": ["Through its 12 O, Ba shares faces with 6 Ba, 4 Y and 4 Po, and corners with 12 Ba. Through its 6 O, Y shares faces with 8 Ba, and corners with 6 Po. Through its 6 O, Po shares faces with 8 Ba, and corners with 6 Y.", "The formation energy is relative to bcc Ba, hcp Y (ferromagnetic in r²SCAN, unlike the real metal; the moments lower that metal by about 40 meV per Y atom), simple cubic Po and O₂ molecules.", "The relaxed crystal is itself among the listed phases, one built by analogy with a form of Ba₂PbCeO₆.", "The magnetic order is undecided, since no order with opposed spins was tried.", "It has no gap, as the valence and conduction bands overlap, by at least 0.65 eV.", "With spin–orbit coupling it has no gap, as the valence and conduction bands, of both spins together, overlap by at least 0.68 eV. Without it there is none, as they overlap by at least 0.65 eV. The two overlaps come from different k-points, so a change in them needn't all be the coupling's."]}, "run_times": {"relaxation_and_ground_state": ["The learned potential PET-MAD, first guess at the structure, which DFT may not use (10 atoms): 8 s on 4 vCPUs (AMD EPYC).", "Our DFT code, r²SCAN single point, 5 runs (10 atoms): from 8 s (5×5×5 k-mesh, light settings) to 40 s (8×8×8 k-mesh) on 4 vCPUs (Intel Xeon), summing to 2.4 min.", "Our DFT code, r²SCAN single point (10 atoms, 8×8×8 k-mesh, spin-polarised): 30 s on 16 vCPUs (Intel Xeon).", "Our DFT code, r²SCAN relaxation (10 atoms, 6×6×6 k-mesh, spin-polarised, 9 steps): 2.2 min on 16 vCPUs (Intel Xeon).", "Our DFT code, r²SCAN single point with band energies, 4 runs (10 atoms, 8×8×8 k-mesh, spin-polarised): from 18 s (bands at 30 k-points) to 53 s (bands at 32 k-points) on 16 vCPUs, summing to 2.4 min.", "Our DFT code, r²SCAN single point with density of states (10 atoms, 5×5×5 k-mesh, 10×10×10 k-mesh for the density of states, spin-polarised): 17 s on 16 vCPUs (Intel Xeon).", "Our DFT code, r²SCAN+SOC single point with density of states (10 atoms, 5×5×5 k-mesh, 10×10×10 k-mesh for the density of states): 2.1 min on 16 vCPUs (Intel Xeon).", "Our DFT code, r²SCAN+SOC single point with band energies (10 atoms, 5×5×5 k-mesh, bands at 16 k-points): 44 s on 16 vCPUs (Intel Xeon).", "Together these used 2.4 vCPU-hours."]}}